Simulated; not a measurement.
{"formula": "CaAlSn2", "space_group": "I4/mmm", "property": "orbital make-up of the electronic states", "method": {"name": "r²SCAN, with Löwdin's projections of the states", "program": "our DFT code", "known_error": "In our tests on 61 crystals, our DFT code and VASP agreed within 0.05 eV on a centre and 1 point on a share nine times in ten, but another choice of orbitals often changes a share by 10 to 60% of itself, and typically moves a centre by 0.1 eV, or by 0.3 for an early metal's d and 0.7 for a metal's p."}, "notes": ["Our DFT code projects the states on free atoms' orbitals, made orthogonal by Löwdin's method, and our own script averages over energy, so counts and shares are approximate.", "A shell's centre is the mean energy of the middle 80% of its filled states, over all its element's atoms, and its marks are the means around their 10% and 90% points. Its count includes its share of the bonds, so a formally empty shell has one too.", "Energies are from the Fermi level, and states are counted down to −17 eV. A shell may have gaps between its marks, so its centre is a mean and needn't be a level. Weight in a distant band can pull a mark far out, and the centre too.", "Densities of states are of both spins, and are converged to about 5%, except beside narrow peaks and in dips. Those at the Fermi level are averaged over about 0.1 eV, so beside a steep edge they take in its tail.", "The rest of the states lies in shells that aren't named, such as most elements' outer s, or in no orbital, as between the atoms. Most metals' empty p shells aren't projected on, so their neighbours' counts and shares take in part of that weight.", "The empty d shell of Ca is projected on for the shares, and not for the counts.", "The d shell of Ca is wide enough to take in part of the neighbours' states, so its weight at the Fermi level can be too high.", "These states are calculated without spin–orbit coupling, which would split Sn 5p."], "structure": {"cell": {"a": 4.297, "c": 22.77}, "sites": [["Ca", "4e", 0, 0, 0.1168], ["Al", "4d", 0, 0.5, 0.25], ["Sn", "4c", 0, 0.5, 0], ["Sn", "4e", 0, 0, 0.3298]], "relaxed_in": "r²SCAN", "starting_structure": "a calculated one from the Alexandria database"}, "values": {"filled_shells": {"Al 3p": {"electrons_per_atom": 2.0, "centre_eV": -4.43, "lower_mark_eV": -8.9, "upper_mark_eV": -1.3}, "Sn 5s": {"electrons_per_atom": 1.5, "centre_eV": -7.02, "lower_mark_eV": -9.6, "upper_mark_eV": -2.7}, "Sn 5p": {"electrons_per_atom": 3.1, "centre_eV": -2.45, "lower_mark_eV": -6.2, "upper_mark_eV": -0.5}}, "states_at_the_fermi_level_per_eV_per_atom": 0.3, "mean_states_per_eV_per_atom_in_ranges_from_the_fermi_level": {"−1.5 to 0 eV": 0.48, "−0.3 to 0 eV": 0.35, "0 to 0.3 eV": 0.3, "0 to 1.5 eV": 0.43}, "shares_at_the_fermi_level_percent": {"Sn 5p": 60, "Ca 3d": 20, "Al 3p": 6, "Sn 5s": 5, "the rest": 9}, "states_at_the_fermi_level_per_eV_per_atom_of_its_element": {"Ca 3d": 0.24, "Al 3p": 0.072, "Sn 5s": 0.033, "Sn 5p": 0.36}}, "ground_state": {"method": "r²SCAN", "program": "our DFT code", "energy_above_hull_meV_per_atom": 103, "magnetic_order": "none"}, "notes_on_the_results": {"notes": ["Within 1.5 eV of the Fermi level the density of states, per eV and atom and averaged over about 0.1 eV, is highest (0.79) at the upper end of that range. Within 1.5 eV of the Fermi level it is lowest (0.27) at +0.55 eV."]}, "run_times": {"this_property": ["Our DFT code, r²SCAN single point with density of states, 2 runs (8 atoms, 9×9×9 k-mesh, 16×16×16 k-mesh for the density of states): 23 to 25 s each on 16 vCPUs (AMD EPYC).", "Of these, the runs added for the analysis of the shells (methods run: r²SCAN) used 6.1 vCPU-minutes.", "Of these, the runs added for the analysis of the Fermi level (methods run: r²SCAN) used 6.7 vCPU-minutes.", "A calculation may also rest on runs that weren't added for it."]}}